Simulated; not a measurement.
{"formula": "Au2HfIn", "space_group": "Fm-3m", "property": "phonon-limited electrical resistivity", "method": {"name": "Harmonic phonons and their coupling to the electrons by linear response in r²SCAN, without spin–orbit coupling, and then the Boltzmann equation, whose result our own script scales to the converged plasma energy", "program": "dft", "known_error": "In our tests it gave 0.35 to 1.6 times the measured resistivities of 37 compounds, and typically 0.85 times."}, "notes": ["The mesh of phonons stands for a supercell 12 Å wide. The electrons' smearing of 0.4 eV, with which the phonons were calculated, can hide a weak charge-density wave. For the sums over the Fermi surface, the phonons and their coupling were interpolated onto a much denser mesh.", "The wire is a square one along an edge of the cubic cell, whose walls scatter every electron diffusely. Wires in other directions may differ: in our two tests on cubic metals, they gave up to 7% more in NiAl, and about twice as much in ReO₃.", "Spin–orbit coupling is left out, which may matter with Au.", "In our tests on 20 superconductors, λ in r²SCAN was typically 1.5 times the value inferred from experiment."], "caution": "Some of these results are doubtful; see the notes after them.", "structure": {"cell": {"a": 6.736}, "sites": [["Au", "8c", 0.25, 0.25, 0.25], ["Hf", "4a", 0, 0, 0], ["In", "4b", 0.5, 0.5, 0.5]], "relaxed_in": "r²SCAN", "starting_structure": "a calculated one from the Materials Project"}, "values": {"resistivity_300K_microohm_cm": 19, "resistivity_rise_300K_percent_per_K": 0.34, "resistivity_77K_microohm_cm": 4.4, "resistivity_of_8nm_wire_along_best_of_three_axes_300K_microohm_cm": 32, "current_weighted_mean_free_path_300K_nm": 7.6, "drude_lifetime_300K_fs": 7.9, "electronic_thermal_conductivity_by_wiedemann_franz_300K_W_per_m_K": 39, "plasma_energy_eV": 5.7, "root_mean_square_fermi_speed_1e6_m_per_s": 0.94, "states_of_both_spins_at_fermi_level_per_eV_per_atom": 0.27, "electron_phonon_coupling_lambda": 0.47, "transport_electron_phonon_coupling": 0.52, "phonon_energy_below_which_half_of_the_transport_coupling_lies_meV": 6.0, "phonon_energy_below_which_half_of_the_resistivity_at_77K_lies_meV": 5.8}, "ground_state": {"method": "r²SCAN", "program": "dft", "energy_above_hull_meV_per_atom": 66, "magnetic_order": "none"}, "notes_on_the_results": {"notes": ["In μΩ cm, the resistivity is 1207 times the transport coupling, λ_tr, over the square of the plasma energy in eV, times 0.99 for how fully 300 K excites the phonons, and times 0.99 for the rest: the current favours the states that scatter least, and the bands change within kT of the Fermi level. The rise with temperature and the value at 77 K are by Ziman's formula, which at 77 K lay 10 to 80% above the full Boltzmann equation in our tests.", "The mean free path isn't scaled to the converged plasma energy, and its convergence with the mesh for the Fermi surface wasn't checked. With an eighth of the points on the mesh for the Fermi surface, the resistivity comes out 1% lower, and the wire's differs by 1%. The full mesh's density of states is within 3% of the converged one. The phonons' own mesh wasn't refined. At q = (0.5, 0.5, 0.5) in the reciprocal axes of the cell that is given, where a distortion would double the primitive cell, the phonons are merely interpolated, so an instability there could be missed."]}, "run_times": {"this_property": ["r²SCAN single point (4 atoms, 5×5×5 k-mesh): 4 s on 4 vCPUs (AMD EPYC).", "r²SCAN relaxation, 2 runs (4 atoms, 3 steps): 6 s (8×8×8 k-mesh) and 12 s (14×14×14 k-mesh) on 4 vCPUs (AMD EPYC).", "r²SCAN DFPT electron–phonon coupling with its ground state, Boltzmann resistivity and Eliashberg equations (4 atoms, 432 k-points, 16-point q-mesh, 16,000-point fine k- and q-mesh): 5.8 min on 16 vCPUs (AMD EPYC).", "Together these used 95 vCPU-minutes."]}}